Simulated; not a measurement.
{"formula": "Pa2IBr8", "space_group": "C2/m", "property": "electric field gradients and quadrupole couplings", "method": {"name": "r²SCAN+rVV10", "program": "dft", "known_error": "In our tests on 74 crystals, none a known magnet or with a U, 83 quadrupole couplings lay typically 10% from the measured ones, but small ones can be far off, and in four salts with nearly degenerate d orbitals Fe's Mössbauer splittings were mostly 1.6 to 3 times too large."}, "notes": ["The gradients are for atoms at rest. Vzz is the tensor's principal value of largest size. A coupling is the size of eQVzz/h, for the isotope's tabulated quadrupole moment Q (Stone, IAEA, INDC(NDS)-0833, 2021). A site's number counts its element's sites in the structure's order.", "Spin–orbit coupling is left out, which can move the gradients at and beside Pa and I. In our tests it moved some heavy elements' by next to nothing, and Bi's in Bi₂Se₃ by over half.", "The gradients are those of the magnetic state, whose order, uneven filling of the orbitals or slight distortion can give a site a gradient or an asymmetry that the structure's symmetry forbids. Where it makes a site's atoms differ, the largest is given. An NQR line leaves out the hyperfine field of that order, which would split it.", "The remaining notes are on the crystal's structure and ground state.", "Few compounds of Pa have been made, so a missing competing phase is likelier than usual.", "A partly filled 5f shell has several states in r²SCAN, and a calculation can end in one that is up to 0.1 eV per atom above the lowest, with another gap and another ranking of the magnetic orders.", "r²SCAN puts the filled 5f levels of protactinium too high and the empty ones too low, so the real gap may be much wider than r²SCAN's, as it was by 1.5 to 2 eV in our tests of three dioxides.", "r²SCAN+rVV10 can choose the wrong magnetic order, or give one to a crystal that really has none."], "caution": "Some of these results are doubtful; see the notes after them.", "structure": {"cell": {"a": 7.856, "b": 12.035, "c": 9.558, "beta": 99.05}, "sites": [["Pa", "4i", 0.1316, 0, 0.711], ["I", "2a", 0, 0, 0], ["Br", "4i", 0.2191, 0, 0.4347], ["Br", "4i", 0.4653, 0, 0.812], ["Br", "8j", 0.119, 0.2212, 0.7076]], "relaxed_in": "r²SCAN+rVV10", "starting_structure": "a calculated one from the Alexandria database"}, "values": {"sites": {"Pa": {"Vzz_1e21_V_per_m2": null}, "I": {"Vzz_1e21_V_per_m2": 28.2, "asymmetry": 0.31, "isotope": "127I", "quadrupole_coupling_size_MHz": 469, "highest_NQR_line_MHz": 138}, "Br1": {"Vzz_1e21_V_per_m2": -13.3, "asymmetry": 0.35, "Vzz_axis": "along b", "isotope": "79Br", "quadrupole_coupling_size_MHz": 98.9, "highest_NQR_line_MHz": 50.5}, "Br2": {"Vzz_1e21_V_per_m2": -5.44, "asymmetry": 0.97, "isotope": "79Br", "quadrupole_coupling_size_MHz": 40.6, "highest_NQR_line_MHz": 23.3}, "Br3": {"Vzz_1e21_V_per_m2": 5.75, "asymmetry": 0.63, "Vzz_axis": "along b (towards a neighbouring Pa)", "isotope": "79Br", "quadrupole_coupling_size_MHz": 43.0, "highest_NQR_line_MHz": 22.9}}}, "ground_state": {"method": "r²SCAN+rVV10", "program": "dft", "energy_above_hull_meV_per_atom": 80, "magnetic_order": "ferromagnetic", "kind_of_order_is_decided_in_this_method": false}, "notes_on_the_results": {"notes": ["In 10²¹ V/m², Vzz comes out as +28.1 (asymmetry 0.47) at Pa. That isn't given as a value, since the f shell may be partly filled, and this calculation can't be relied on for which of its orbitals are filled.", "By Löwdin's projections, Br1's p orbital along the axis of Vzz holds 1.80 electrons, and the two across it 1.68 each on average; Br2's p orbital along the axis of Vzz holds 1.77 electrons, and the two across it 1.71 each on average; Br3's p orbital along the axis of Vzz holds 1.67 electrons, and the two across it 1.76 each on average. These counts move charge from anions to cations, so they compare only between sites with like neighbours, and to about 0.03 electron. In our tests an imbalance of under 0.2 electron followed the gradient poorly.", "Where the asymmetry is near 1, Vzz's sign and axis say little.", "The remaining notes are on the crystal's structure and ground state.", "The crystal's relaxation moved far from the starting structure.", "The ground state's moments on protactinium are the spins alone, without the orbital moments that spin–orbit coupling brings. The real moments on protactinium, and their order, may be quite different, or they may vanish.", "The magnetic order is undecided, since the lowest states are too close to rank with confidence."]}, "run_times": {"this_property": ["r²SCAN+rVV10 single point with electric field gradients (11 atoms, 96 k-points, spin-polarised): 69 s on 16 vCPUs (Intel Xeon).", "r²SCAN+rVV10 single point (11 atoms, 96 k-points, spin-polarised): 58 s on 16 vCPUs (Intel Xeon).", "Together these used 34 vCPU-minutes."]}}